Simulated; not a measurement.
{"formula": "Y5CoSb2", "space_group": "Pnma", "property": "Bader charges", "method": {"name": "r²SCAN+rVV10, with Bader's analysis of the density", "program": "our DFT code", "known_error": "In our tests on over 100 crystals, our DFT code's and VASP's mean charges of an element differed by 0.01 e in the median, and by about 0.3 e at most, in perchlorates, where our DFT code's match a calculation with all the electrons."}, "notes": ["Sites are numbered by element in the order of the structure's list, and are given only where an element's atoms differ by 0.05 e or more.", "A Bader charge is not an oxidation state: in a salt it's usually smaller, and in an alloy it also counts how the atoms share the space.", "Our own script averages the atoms' charges, and gives any maximum of the density on a bond between two like atoms of a non-metal or metalloid to those atoms.", "The values leave out spin–orbit coupling.", "The remaining notes are on the crystal's structure and ground state.", "r²SCAN+rVV10 can give a metal moments that are too large, or that the real one lacks, and can choose the wrong order."], "caution": "Some of these results are doubtful; see the notes after them.", "structure": {"cell": {"a": 12.118, "b": 8.788, "c": 7.913}, "sites": [["Y", "4c", 0.0017, 0.25, 0.0484], ["Y", "4c", 0.1937, 0.25, 0.625], ["Y", "4c", 0.293, 0.25, 0.1604], ["Y", "8d", 0.0674, 0.5392, 0.3209], ["Co", "4c", 0.0106, 0.25, 0.4268], ["Sb", "8d", 0.1724, 0.0082, 0.9316]], "relaxed_in": "r²SCAN+rVV10", "starting_structure": "a calculated one from the Materials Cloud three-dimensional crystals database, as copied in the data set Massive Atomic Diversity"}, "values": {"mean_charges_e": null}, "ground_state": {"method": "r²SCAN+rVV10", "program": "our DFT code", "energy_above_hull_meV_per_atom": 0, "magnetic_order": "antiferromagnetic"}, "notes_on_the_results": {"notes": ["A run for this analysis departs from the ground state's: a moment differs by 0.86 μB. So one of the two isn't converged, or they are in different states. For that reason its figures, which follow, don't count as the crystal's values.", "Bader charges, in e, as each element's mean: Y +1.36, Co −2.68 and Sb −2.05.", "Where an element's atoms differ, their charges by site are: Y1 +1.29, Y2 +1.45, Y3 +1.52 and Y4 +1.26.", "The atoms' regions have mean volumes, in Å³, of: Y 19.1, Co 33.6 and Sb 40.7.", "The remaining notes are on the crystal's structure and ground state.", "Against the structure on which the magnetic orders were first compared, the lowest one's relaxation strains the crystal by up to 1.6%.", "A further run with spin–orbit coupling ended with markedly other moments than the ground state's, which may or may not be the coupling's doing."]}, "run_times": {"this_property": ["Our DFT code, r²SCAN+rVV10 single point with Bader charges, 2 runs (32 atoms, 120 k-points, spin-polarised): 25 min each on 16 vCPUs (AMD EPYC)."]}}